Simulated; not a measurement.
{"formula": "LaCoRhSi2", "space_group": "I-4m2", "property": "magnetic ground state among collinear orders", "method": {"name": "r²SCAN", "program": "dft", "known_error": "On metals of V to Ni other than oxides and halides in our tests, it told rightly whether a magnet has a net moment or is an antiferromagnet in 82 of 96, made strong magnets' net moments 14% too large on average, and gave moments to 13 of 22 that have no magnetic order. Its competing phases and elements may have used any of our builds. Put on one zero, their energies agreed within 0.13 meV per atom in nine of ten, but about one magnetic run in fifty ended in another state."}, "notes": ["The moments are spins alone, and a site's is that within a sphere whose radius is about 0.4 of its atom's shortest bond.", "r²SCAN puts the magnetic metals Cr, Fe and Co too low in energy beside many of their compounds, so one that has been made can seem unstable, most of all where that element is among its competing phases.", "Plain r²SCAN's moments in the antiferromagnetic metals that we tested were about right where the measured ones are large, but 1 to 2 μB too high where those are about 2 μB or less. Plain r²SCAN also gives moments, small or large, to many metals that have no magnetic order."], "caution": "Some of these results are doubtful; see the notes after them.", "values": {"magnetic_order": "antiferromagnetic", "kind_of_order_is_decided_in_this_method": true, "net_moment_μB_per_formula_unit": 0.0, "site_moments_μB": {"Co": [1.06, -1.06]}, "list_of_orders": [{"order": "the ground state's order (spins opposed in all of the Co–Co pairs at 4.12 Å and 1/3 at 5.82 Å)", "energy_meV_per_magnetic_atom": -31}, {"order": "spins opposed in none of the Co–Co pairs at 4.12 Å and 2/3 at 5.82 Å", "energy_meV_per_magnetic_atom": -8.6}, {"order": "parallel spins", "energy_meV_per_magnetic_atom": 0}, {"order": "spins opposed in half of the Co–Co pairs at 4.12 Å and 2/3 at 5.82 Å", "energy_meV_per_magnetic_atom": 43}]}, "structure": {"cell": {"a": 4.121, "c": 10.06}, "sites": [["La", "2a", 0, 0, 0], ["Co", "2c", 0, 0.5, 0.25], ["Rh", "2d", 0, 0.5, 0.75], ["Si", "4e", 0, 0, 0.3641]], "relaxed_in": "r²SCAN", "starting_structure": "a calculated one from the Alexandria database"}, "ground_state": {"method": "r²SCAN", "program": "dft", "energy_above_hull_meV_per_atom": 17}, "notes_on_the_results": {"notes": ["By their coarse meshes of k-points, the list's energies can be several meV off.", "Spins are opposed in all of the Co–Co pairs at 4.12 Å and in 1/3 at 5.82 Å. The spins form alternating (110) layers, 2.9 Å apart. Only some starts reach its moments, and DFT often gives such a metal moments that the real one lacks, so this one's may not be real.", "This is the lowest state found from 11 collinear starts. The list's distances and energies, per Co, are from rougher runs with fewer k-points, on one structure close to the final one. With the two compared states relaxed and with the full k-points, this state lies 29 meV per Co below parallel spins.", "Parallel spins gain 9.1 meV per Co over the state without moments, to which they first led, when they are relaxed from the opposed order's symmetrised structure and larger moments. The comparison of the orders is with that state."]}}